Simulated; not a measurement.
{"formula": "C10H9Cl3IO4S4", "space_group": "P-1", "property": "Bader charges", "method": {"name": "r²SCAN+rVV10, with Bader's analysis of the density", "program": "our DFT code", "known_error": "In our tests on over 100 crystals, our DFT code's and VASP's mean charges of an element differed by 0.01 e in the median, and by about 0.3 e at most, in perchlorates, where our DFT code's match a calculation with all the electrons."}, "notes": ["Sites are numbered by element in the order of the structure's list, and are given only where an element's atoms differ by 0.05 e or more.", "A Bader charge is not an oxidation state: in a salt it's usually smaller, and in an alloy it also counts how the atoms share the space.", "Our own script averages the atoms' charges, and gives any maximum of the density on a bond between two like atoms of a non-metal or metalloid to those atoms.", "The values leave out spin–orbit coupling."], "caution": "The crystal's structure or ground state is in some doubt; see the notes after the results.", "values": {"mean_charges_e": {"C": -0.13, "H": 0.09, "O": -1.05, "S": 0.41, "I": 0.31, "Cl": 0.93}, "charges_of_unlike_sites_e": {"C1": -0.35, "C2": -0.33, "C3": -0.17, "C4": -0.19, "C5": 0.04, "C6": 0.22, "C7": -0.4, "C8": -0.19, "C9": 0.02, "C10": 0.04, "H1": 0.15, "H2": 0.06, "H3": 0.2, "H4": 0.07, "H5": 0.14, "H6": 0.02, "H7": 0.03, "H8": 0.04, "H9": 0.07, "Cl1": -0.24, "Cl2": 3.29, "Cl3": -0.26}, "mean_basin_volumes_Å3": {"C": 9.6, "H": 5.9, "O": 16.6, "S": 23.5, "I": 43.8, "Cl": 21.2}}, "structure": {"cell": {"a": 8.413, "b": 8.683, "c": 12.414, "alpha": 83.87, "beta": 74.53, "gamma": 73.56}, "sites": [["C", "2i", 0.0363, 0.1885, 0.0386], ["C", "2i", 0.0669, 0.8842, 0.8773], ["C", "2i", 0.144, 0.3648, 0.8727], ["C", "2i", 0.182, 0.0532, 0.7116], ["C", "2i", 0.2271, 0.1596, 0.6122], ["C", "2i", 0.233, 0.6336, 0.5105], ["C", "2i", 0.2824, 0.2893, 0.9122], ["C", "2i", 0.3198, 0.9688, 0.7491], ["C", "2i", 0.4146, 0.1522, 0.6088], ["C", "2i", 0.482, 0.0029, 0.6806], ["H", "2i", 0.1241, 0.5839, 0.5425], ["H", "2i", 0.1422, 0.2813, 0.62], ["H", "2i", 0.1399, 0.4544, 0.8049], ["H", "2i", 0.2157, 0.1126, 0.5372], ["H", "2i", 0.3239, 0.5711, 0.439], ["H", "2i", 0.4178, 0.2601, 0.645], ["H", "2i", 0.4942, 0.1486, 0.5236], ["H", "2i", 0.4398, 0.9743, 0.2683], ["H", "2i", 0.5611, 0.8991, 0.6309], ["O", "2i", 0.0558, 0.349, 0.2548], ["O", "2i", 0.1655, 0.5682, 0.2657], ["O", "2i", 0.1984, 0.3476, 0.3955], ["O", "2i", 0.3554, 0.3164, 0.2061], ["S", "2i", 0.0126, 0.9779, 0.219], ["S", "2i", 0.0451, 0.6799, 0.0599], ["S", "2i", 0.2532, 0.1542, 0.0233], ["S", "2i", 0.2856, 0.839, 0.862], ["I", "2i", 0.5195, 0.3375, 0.8529], ["Cl", "2i", 0.1539, 0.8369, 0.4692], ["Cl", "2i", 0.1945, 0.3936, 0.2808], ["Cl", "2i", 0.3406, 0.6163, 0.6187]], "relaxed_in": "r²SCAN+rVV10", "starting_structure": "a measured one from the Crystallography Open Database"}, "ground_state": {"method": "r²SCAN+rVV10", "program": "our DFT code", "energy_above_hull_meV_per_atom": 519, "magnetic_order": "none"}, "notes_on_the_results": {"notes": ["The remaining notes are on the crystal's structure and ground state.", "The crystal's relaxation moved far from the starting structure.", "In our tests on crystals of molecules, so narrow a gap in r²SCAN+rVV10 was typically 25 to 40% narrower than HSE06's, which may itself be too narrow."]}, "run_times": {"this_property": ["Our DFT code, r²SCAN+rVV10 single point with Bader charges (62 atoms, 60 k-points): 2.7 min on 16 vCPUs (Intel Xeon)."]}}